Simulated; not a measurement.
{"property": "XPS core-level shifts at a defect", "host": "monoclinic ZrO₂", "formula": "ZrO2", "space_group": "P2_1/c", "defect": "Ge on a site of Zr next to La on a site of Zr", "symbol": "Ge_Zr–La_Zr(-1)", "charge": -1, "series": ["Core-level shifts of Ge in monoclinic ZrO₂", "Core-level shifts of the host's atoms around a guest on a site of Zr next to La on a site of Zr in monoclinic ZrO₂"], "method": "Every value is calculated by DFT, and not measured, in the plane-wave PAW program VASP 6.6.1. The cell has 144 sites, on a lattice from r²SCAN in our DFT code, with one mean-value k-point, a cutoff of 410 eV, a finer grid for the density than usual and the PAW files Ge_d_GW, La, O and Zr_sv. The start is the lowest state of this charge in an earlier search of many sites, shapes and spins, in r²SCAN and HSE06. Its relaxation is in the meta-GGA r²SCAN, as a closed shell. That state's bonds, charges and core levels are used to choose at most three atoms, within 5.5 Å of the defect. On that structure, r²SCAN, the screened hybrid HSE06 and the GGA PBEsol give each one's binding energy as the difference of two total energies (ΔSCF), without and with a whole core hole. Its electron leaves the cell, the valence electrons relax, and the atoms and the other core electrons are held. The hole has no spin, and there is no spin–orbit coupling. Such an energy holds a constant of the PAW file, so only its shift is given, from a reference in the same supercell. Our own code aligns each cell with the perfect one by its far atoms' core levels, and takes out the potential of a charged defect's images, as Kumagai and Oba's point charges (Phys. Rev. B 89, 195205) in the crystal's calculated static permittivity. Bader charges are from critic2, with the smooth valence density summed in the whole density's basins, so they can differ from all-electron ones. The warm-ups start from neutral atoms' density, which in a charged cell draws a harmless warning from VASP's mixer (BRMIX).", "definitions": "A positive shift is to a higher binding energy. It's that between two peaks of one sample, with one Fermi level, in the limit of few defects. A defect that moves the Fermi level also moves all the peaks together, which isn't counted. A charged defect's own potential is counted, with no screening by free carriers or by a nearby defect of the other sign. The initial-state part is from the Kohn–Sham core level in the ground state, and the screening part is the rest, which is negative where the electrons screen the hole better than at the reference. The final state is the one that an SCF with a closed shell reached, and there are no satellites, widths or intensities. Few atoms lie beside a dilute defect, so a shift doesn't show that its peak could be seen. A small v is a vacancy.", "lab_check": "This method missed its lab check, whose mark was a mean miss of 25%. On 36 shifts of a host's atom with one or two known bonds changed, r²SCAN's mean miss was 0.63 eV, or 56% of the measured shifts' mean size (59% in HSE06 and 52% in PBEsol). Of the 34 that were measured at 0.3 eV or more, it gave 33 the right sign and 1 almost no shift, but it gave the smaller shift of Si–H in silicon the wrong sign. All are lines of O, C, Si, Ge or As, so no metal's line was checked, and none was measured at a lone defect in a bulk crystal. They are of the same bond at a surface, at an interface or in a film, where its strain, screening and charge differ. Our shift was too large in 13 of the 14 where our defect was charged (mostly O–H), and too small in 15 of the 22 where it was neutral. On 6 shifts between two forms of a guest, mostly in heavily doped or implanted samples, r²SCAN's mean miss was 2.55 eV (89%), with every sign right. Most of that miss is from two shifts in SiO₂ between forms of opposite charge, which it made about 2.5 times too large.", "known_error": "In our tests in r²SCAN, a cell about twice as large moved 35 shifts at 16 charged defects by a mean 0.02 eV (1.5% of their mean size) and at most 0.08, and 12 shifts at 6 neutral ones by a mean 0.04 eV (6%) and at most 0.15, at a deep defect in silicon. A cutoff of 600 eV with harder PAW files for the light elements moved 20 shifts by a mean 0.01 eV (0.7%). Like atoms' core levels in the perfect cells differ by up to 0.04 eV, and mostly by under 0.01, so a shift of under 0.1 eV means little. Searching 61 defects again, with three times the random moves, found a lower state at 7 of their 183 stable charges (4%).", "notes": ["La's own line isn't given, as charge that falls into its 4f shell splits that line."], "lines": [{"line": "Ge 2p", "atom": "Ge1", "which": "the defect's own Ge", "neighbours_in_r²SCAN": "6 O at 1.83 to 2.04 Å", "Bader_charge_in_r²SCAN_e": 2.49, "against": "the line of Ge_Zr(0) in the same crystal", "shift_eV": {"r²SCAN": -0.25, "HSE06": -0.25, "PBEsol": -0.24}, "agreement_between_methods": "The three methods agree on the sign. They span 0.01 eV, or 4% of their mean size.", "parts_in_r²SCAN_eV": {"initial_state": -0.27, "screening": 0.02}, "alignment_and_images_included_in_r²SCAN_eV": -0.07, "reference_sites_in_r²SCAN": [{"neighbours": "6 O at 1.86 to 2.18 Å", "Bader_charge_e": 2.47}]}, {"line": "O 1s", "atom": "O3", "which": "the O whose bonds the defect changes most, or one of several such, which is on or near a site of its own, 1.8 Å from the nearest part of the defect", "neighbours_in_r²SCAN": "1 Ge at 1.83 Å, 1 Zr at 2.14 Å and 1 La at 2.34 Å", "Bader_charge_in_r²SCAN_e": -1.32, "against": "the line of O on the same kind of site in the perfect crystal", "shift_eV": {"r²SCAN": -0.22, "HSE06": -0.22, "PBEsol": -0.21}, "shift_from_the_mean_line_of_all_its_sites_eV": {"r²SCAN": -0.44, "HSE06": -0.47, "PBEsol": -0.44}, "agreement_between_methods": "The three methods agree on the sign. They span 0.01 eV, or 5% of their mean size.", "parts_in_r²SCAN_eV": {"initial_state": -0.3, "screening": 0.08}, "alignment_and_images_included_in_r²SCAN_eV": -0.18, "reference_sites_in_r²SCAN": [{"share": 0.5, "neighbours": "4 Zr at 2.15 to 2.27 Å", "Bader_charge_e": -1.36, "shift_from_the_mean_eV": 0.22}, {"is_this_atom's": true, "share": 0.5, "neighbours": "3 Zr at 2.05 to 2.16 Å", "Bader_charge_e": -1.3, "shift_from_the_mean_eV": -0.22}]}, {"line": "O 1s", "atom": "O15", "which": "of the O at and around the defect, the one with the largest initial-state shift, which is on or near a site of its own, 3.0 Å from the nearest part of the defect", "neighbours_in_r²SCAN": "3 Zr at 2.03 to 2.10 Å", "Bader_charge_in_r²SCAN_e": -1.29, "against": "the line of O on the same kind of site in the perfect crystal", "shift_eV": {"r²SCAN": -0.9, "HSE06": -0.95, "PBEsol": -0.85}, "shift_from_the_mean_line_of_all_its_sites_eV": {"r²SCAN": -0.67, "HSE06": -0.7, "PBEsol": -0.63}, "agreement_between_methods": "The three methods agree on the sign. They span 0.10 eV, or 11% of their mean size.", "parts_in_r²SCAN_eV": {"initial_state": -0.91, "screening": 0.01}, "alignment_and_images_included_in_r²SCAN_eV": -0.17, "reference_sites_in_r²SCAN": [{"is_this_atom's": true, "share": 0.5, "neighbours": "4 Zr at 2.15 to 2.27 Å", "Bader_charge_e": -1.36, "shift_from_the_mean_eV": 0.22}, {"share": 0.5, "neighbours": "3 Zr at 2.05 to 2.16 Å", "Bader_charge_e": -1.3, "shift_from_the_mean_eV": -0.22}]}], "structure_in_r²SCAN": {"shape": "One Ge lies on a 7-fold site of Zr, with 6 O at 1.83 to 2.04 Å. One La lies on a 7-fold site of Zr, with 7 O at 2.26 to 2.52 Å. Those two atoms are 3.75 Å apart.", "largest_force_eV_per_Å": 0.03, "nearest_and_most_shifted_atoms": {"columns": "atom, x, y and z (Å from the defect's middle), Bader charge (e), and initial-state shift (eV; Ge 2p, O 1s and Zr 3d) from its own site in the perfect crystal, or for one of the defect's own atoms from its reference", "rows": ["Ge1 1.325 1.302 -0.264 +2.49 -0.27", "La2 -1.325 -1.302 0.264 +2.15 –", "O3 0.614 -0.064 0.720 -1.32 -0.30", "O4 -0.278 2.261 -0.408 -1.31 +0.10", "O5 2.069 2.363 1.191 -1.34 +0.05", "O6 0.588 0.483 -1.890 -1.31 +0.12", "O7 2.383 2.659 -1.299 -1.34 +0.13", "O8 2.858 0.141 -0.938 -1.35 -0.08", "O9 -0.307 -3.194 -0.425 -1.29 -0.49", "O10 -2.330 0.175 -1.208 -1.35 -0.29", "O11 -0.633 -2.155 2.358 -1.30 -0.45", "O12 -2.728 0.203 1.601 -1.35 -0.24", "O13 -2.709 -2.575 -1.397 -1.36 -0.38", "O14 -3.140 -2.619 1.405 -1.36 -0.42", "O15 2.848 -0.158 1.862 -1.29 -0.91", "Zr16 -1.136 1.599 -2.321 +2.66 -0.20", "Zr17 1.059 -0.970 2.605 +2.65 -0.42", "Zr18 3.231 1.513 2.954 +2.65 -0.36"]}, "references": {"Ge_Zr(0)": "One Ge lies on a 7-fold site of Zr, with 6 O at 1.86 to 2.18 Å."}, "primitive_cell_Å": ["5.1534 0.0000 -0.0098", "0.0000 5.2249 0.0000", "-0.8617 0.0000 5.2606"], "supercell_matrix": [[-1, -2, -1], [1, -2, 1], [-2, 1, 1]], "nearest_image_Å": 12.5}, "run_times": ["r²SCAN relaxation in VASP, with core levels and a triplet's single point, 2 runs (144 atoms): 1,751 to 2,660 s each on 16 vCPUs (AMD EPYC).", "r²SCAN relaxation of the perfect cell in VASP, with core levels (144 atoms): 244 s on 16 vCPUs (Intel Xeon).", "r²SCAN single point in VASP, and its Bader charges in critic2, 3 runs (144 atoms): 326 to 491 s each on 16 vCPUs (AMD EPYC, Intel Xeon).", "r²SCAN single points without a core hole and with each, in VASP, from a semilocal warm-up, 3 runs (144 atoms): 432 to 1,236 s each on 16 vCPUs (AMD EPYC, Intel Xeon).", "HSE06 single point without a core hole, in VASP, from a semilocal warm-up, 3 runs (144 atoms): 681 to 1,964 s each on 16 vCPUs (AMD EPYC, Intel Xeon).", "HSE06 single point with a core hole, in VASP, from a semilocal warm-up, 6 runs (144 atoms): 877 to 1,661 s each on 16 vCPUs (AMD EPYC).", "PBEsol single points without a core hole and with each, in VASP, from a semilocal warm-up, 3 runs (144 atoms): 310 to 647 s each on 16 vCPUs (AMD EPYC, Intel Xeon).", "PBEsol single point without a core hole, in VASP, from a semilocal warm-up (144 atoms): 203 s on 16 vCPUs (AMD EPYC)."]}